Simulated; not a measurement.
{"formula": "C15H17N3O", "space_group": "P-1", "property": "relaxed structure and formation energy", "method": {"name": "r²SCAN+rVV10", "program": "dft", "known_error": "On molecular and organic crystals with hydrogen in our tests, none with a Hubbard U, it put 14 formation energies 0.1 eV per atom below their measured enthalpies, and made volumes 5% too small, on average. Its competing phases and elements may have used any of our builds. Put on one zero, their energies agreed within 0.13 meV per atom in nine of ten, but about one magnetic run in fifty ended in another state."}, "notes": ["The hull is built from a list of measured and predicted phases of these elements, in the same method. Most of those were relaxed by a learned potential and then loosely by DFT, which in a few left the potential's cell as it was.", "The formation energy leaves out zero-point energy, which matters with so much hydrogen, and in our tests those of compounds rich in N–H bonds lay 0.06 to 0.19 eV per atom below their measured enthalpies.", "The cohesive energy is relative to free atoms, and not to free molecules.", "An organic compound can lie far above the hull and still keep, since its bonds change only over high barriers.", "The groups are judged by their atoms' distances, and leave out bonds to metals.", "A label such as C1 counts that element's sites, in the structure's order.", "The formation energy is relative to graphite, H₂ molecules, O₂ molecules and N₂ molecules.", "Our list of phases has no other structure of this formula, so none was compared.", "In a crystal of molecules, the gap in r²SCAN+rVV10 was typically 35 to 45% narrower than by G₀W₀ in our tests."], "structure": {"cell": {"a": 7.51, "b": 8.962, "c": 10.571, "alpha": 94.81, "beta": 111.06, "gamma": 109.74}, "sites": [["C", "2i", 0.0491, 0.2938, 0.1057], ["C", "2i", 0.0715, 0.8404, 0.7351], ["C", "2i", 0.064, 0.2969, 0.3755], ["C", "2i", 0.0766, 0.8448, 0.8693], ["C", "2i", 0.0791, 0.2902, 0.5206], ["C", "2i", 0.177, 0.4331, 0.212], ["C", "2i", 0.185, 0.4339, 0.3457], ["C", "2i", 0.2164, 0.9955, 0.9834], ["C", "2i", 0.2435, 0.4394, 0.6339], ["C", "2i", 0.2548, 0.4284, 0.7778], ["C", "2i", 0.2854, 0.9875, 0.3486], ["C", "2i", 0.3233, 0.851, 0.3165], ["C", "2i", 0.3666, 0.5861, 0.8853], ["C", "2i", 0.3773, 0.9909, 0.694], ["C", "2i", 0.4305, 0.1354, 0.354], ["H", "2i", 0.0727, 0.7298, 0.4789], ["H", "2i", 0.0445, 0.2923, 0.0016], ["H", "2i", 0.107, 0.1815, 0.5447], ["H", "2i", 0.1495, 0.9774, 0.3665], ["H", "2i", 0.1777, 0.0996, 0.9583], ["H", "2i", 0.2083, 0.0917, 0.7518], ["H", "2i", 0.204, 0.9774, 0.0808], ["H", "2i", 0.2231, 0.5521, 0.6148], ["H", "2i", 0.213, 0.7303, 0.3059], ["H", "2i", 0.2731, 0.5414, 0.1919], ["H", "2i", 0.29, 0.5422, 0.4287], ["H", "2i", 0.3006, 0.6735, 0.8472], ["H", "2i", 0.3602, 0.5693, 0.9845], ["H", "2i", 0.3788, 0.0308, 0.9999], ["H", "2i", 0.3994, 0.4593, 0.6402], ["H", "2i", 0.4102, 0.2483, 0.3745], ["H", "2i", 0.471, 0.3609, 0.1005], ["O", "2i", 0.1787, 0.2984, 0.8055], ["N", "2i", 0.2034, 0.9819, 0.7125], ["N", "2i", 0.4012, 0.8514, 0.6674], ["N", "2i", 0.4897, 0.8582, 0.2951]], "relaxed_in": "r²SCAN+rVV10", "before_relaxation": {"source": "a measured one from the Crystallography Open Database", "space_group": "P-1", "cell": {"a": 7.688, "b": 9.108, "c": 10.683, "alpha": 95.94, "beta": 109.12, "gamma": 110.4}, "sites": [["C", "2i", 0.0563, 0.2926, 0.1128], ["C", "2i", 0.0661, 0.8397, 0.7302], ["C", "2i", 0.0687, 0.2947, 0.3793], ["C", "2i", 0.0725, 0.8437, 0.8631], ["C", "2i", 0.0796, 0.2895, 0.5224], ["C", "2i", 0.1854, 0.4276, 0.2183], ["C", "2i", 0.1926, 0.4295, 0.3507], ["C", "2i", 0.218, 0.9903, 0.9782], ["C", "2i", 0.2382, 0.4364, 0.634], ["C", "2i", 0.246, 0.4259, 0.7762], ["C", "2i", 0.2936, 0.9879, 0.3449], ["C", "2i", 0.3323, 0.8531, 0.317], ["C", "2i", 0.3557, 0.5818, 0.8831], ["C", "2i", 0.3709, 0.9897, 0.6912], ["C", "2i", 0.4358, 0.1338, 0.3502], ["H", "2i", 0.054, 0.728, 0.474], ["H", "2i", 0.055, 0.29, 0.019], ["H", "2i", 0.099, 0.188, 0.539], ["H", "2i", 0.17, 0.982, 0.354], ["H", "2i", 0.19, 0.082, 0.962], ["H", "2i", 0.194, 0.071, 0.739], ["H", "2i", 0.214, 0.987, 0.065], ["H", "2i", 0.223, 0.536, 0.62], ["H", "2i", 0.232, 0.747, 0.307], ["H", "2i", 0.276, 0.524, 0.208], ["H", "2i", 0.29, 0.529, 0.426], ["H", "2i", 0.298, 0.658, 0.851], ["H", "2i", 0.349, 0.573, 0.972], ["H", "2i", 0.366, 0.018, 0.989], ["H", "2i", 0.375, 0.453, 0.642], ["H", "2i", 0.419, 0.235, 0.372], ["H", "2i", 0.5, 0.367, 0.105], ["O", "2i", 0.17, 0.2977, 0.8025], ["N", "2i", 0.1968, 0.9803, 0.7062], ["N", "2i", 0.3946, 0.8516, 0.6676], ["N", "2i", 0.4993, 0.861, 0.2988]]}}, "values": {"formation_energy_eV_per_atom": -0.109, "energy_above_hull_meV_per_atom": 157, "cohesive_energy_eV_per_atom": 4.9, "band_gap_eV": 3.37, "gap_is_direct": true, "least_direct_gap_eV": 3.37, "density_g_per_cm3": 1.4, "volume_Å3_per_atom": 8.44, "magnetic_order": "none", "covalent_groups_of_non_metals_per_formula_unit": {"C15H17N3O": 1}, "dimensions_of_bonding": 0, "is_polar": false, "nearest_neighbours_Å": {"H–N": 1.02, "C–H": 1.08, "C–O": 1.22, "C–N": 1.33, "C–C": 1.38}, "neighbours": {"C1, C6, C7 and C11": "1 H at 1.08 to 1.09 Å and 2 C at 1.38 to 1.40 Å (C–C–C 116 to 121°)", "C2": "2 C at 1.40 and 1.41 Å and 1 N at 1.42 Å", "C3 and C4": "3 C at 1.40 to 1.50 Å", "C5 and C9": "2 H at 1.10 Å (105° apart) and 2 C at 1.50 to 1.52 Å (C–C–C 114 to 115°)", "C8 and C13": "3 H at 1.09 to 1.10 Å and 1 C at 1.50 Å", "C10": "1 O at 1.22 Å and 2 C at 1.50 and 1.51 Å", "C12 and C15": "1 H at 1.08 to 1.09 Å, 1 N at 1.33 Å and 1 C at 1.38 to 1.39 Å (N–C–C 123°)", "C14": "3 N (1 at 1.34, 1 at 1.35 and 1 at 1.37 Å)", "H1, H2, H3, H4, H5, H7, H8, H9, H10, H11, H12, H13, H14, H15, H16 and H17": "1 C at 1.08 to 1.10 Å", "H6": "1 N at 1.02 Å, facing 1 O at 2.00 Å (N–H···O 172°)", "O": "1 C at 1.22 Å", "N1": "1 H at 1.02 Å and 2 C at 1.37 and 1.42 Å (C–N–C 123°)", "N2 and N3": "2 C at 1.33 to 1.35 Å (116° apart)"}, "lowest_mixture_of_other_formulas": [{"formula": "C", "share_of_atoms": 0.375}, {"formula": "NH3", "space_group": "P2_13", "share_of_atoms": 0.222, "formation_energy_eV_per_atom": -0.365, "structure_is_from": "the Materials Project"}, {"formula": "CH4", "space_group": "I-43m", "share_of_atoms": 0.208, "formation_energy_eV_per_atom": -0.258, "structure_is_from": "the Materials Project"}, {"formula": "NH3·H2O", "space_group": "Pbca", "share_of_atoms": 0.194, "formation_energy_eV_per_atom": -0.675}], "energy_above_that_mixture_meV_per_atom": 157}, "measured": ["Measured at 123 K: a = 7.688 Å, b = 9.108 Å, c = 10.683 Å, α = 95.94°, β = 109.12° and γ = 110.40° (Khake and Chatani, ACS Catalysis, 2022; COD 4519375). The relaxed volume is 5.4% smaller. In the measured cell, the relaxed fractional coordinates put every atom but H within 0.11 Å of its measured place, and every H within 0.25 Å. A measured place of H is often rough, above all where it was found with X-rays, which hardly see H and put it too near the atom that it is bonded to."], "notes_on_the_results": {"notes": ["DFT reaches this structure both by itself and after a learned potential has taken the relaxation's first steps. No distortion of lower symmetry was looked for, except any that an order of spins or orbitals brings, so the crystal may be unstable against one.", "Its volume ends 5% smaller than in the measured structure from which it began. The calculation leaves out thermal and zero-point expansion.", "The strongest bonds, judged by their lengths, form separate C₁₅H₁₇ON₃ groups, and the shortest contact between those is H–O at 2.00 Å. Between atoms other than H it is O–N at 3.01 Å.", "No moments survive from a start with parallel spins.", "The band gap is direct, at the zone-boundary point k = (0.5, −0.5, 0). The conduction bands are as low at Γ, to within 0.01 eV. Here k is in the reciprocal axes of the conventional cell."]}, "run_times": {"relaxation_and_ground_state": ["The learned potential PET-MAD, first guess at the structure, which DFT may not use (72 atoms): 70 s on 4 vCPUs (AMD EPYC).", "r²SCAN+rVV10 single point, 2 runs (72 atoms, 18 k-points, spin-polarised): 20 to 21 s each on 16 vCPUs (Intel Xeon).", "r²SCAN+rVV10 relaxation, 5 runs (72 atoms): from 15 s (18 k-points, 2 steps) to 71 s (18 k-points, 13 steps) on 16 vCPUs (Intel Xeon), summing to 2.9 min.", "r²SCAN+rVV10 single point with band energies, 2 runs (72 atoms, 18 k-points): 29 s (bands at 61 k-points) and 36 s (bands at 95 k-points) on 16 vCPUs (Intel Xeon).", "Together these used 80 vCPU-minutes."]}}